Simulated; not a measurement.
{"formula": "Cu10Zn4FeGe5S20", "space_group": "C2", "property": "effective masses", "method": {"name": "r²SCAN without spin–orbit coupling or phonons, as the bare bands' conductivity masses, averaged over each edge's carriers at 300 K", "program": "The DFT code and BoltzTraP2 26.3.1"}, "notes": ["A carrier's mass is the harmonic mean over directions.", "The distance to the next band is the least at one k-point, among the states within 0.1 eV of the edge.", "The masses are averaged over magnetic domains.", "The moments are held in their order, which a real crystal may have lost at 300 K. Another order, even of nearly the same energy, can halve or double a heavy mass.", "Values are capped at 50 mₑ. A heavier mass is only rough, and the interpolation's noise can make it far too light.", "The calculated cell is nearly 10 copies of a smaller one. That folds the bands, so the next band can be the same one, brought from another wavevector.", "The remaining notes are on the crystal's structure and ground state.", "r²SCAN can choose the wrong magnetic order, or give one to a crystal that really has none."], "caution": "Some of these results are doubtful; see the notes after them.", "structure": {"cell": {"a": 11.836, "b": 5.285, "c": 23.651, "beta": 90.05}, "sites": [["Cu", "4c", 0.0011, -0.0006, 0.2501], ["Cu", "4c", 0.0981, 0.5, 0.8506], ["Cu", "4c", 0.1008, 0.4996, 0.35], ["Cu", "4c", 0.1986, 0.9981, 0.9506], ["Cu", "4c", 0.2003, 0.9997, 0.4499], ["Zn", "4c", 0.0996, 0.9994, 0.6], ["Zn", "4c", 0.2015, 0.4994, 0.2], ["Fe", "2a", 0, 0.4997, 0], ["Ge", "2b", 0, 0.4994, 0.5], ["Ge", "4c", 0.1013, 0.9996, 0.1001], ["Ge", "4c", 0.1989, 0.4992, 0.7001], ["S", "4c", 0.0483, 0.2421, 0.1741], ["S", "4c", 0.0491, 0.2569, 0.6769], ["S", "4c", 0.0483, 0.7553, 0.9239], ["S", "4c", 0.0535, 0.7414, 0.4262], ["S", "4c", 0.1453, 0.741, 0.7741], ["S", "4c", 0.1511, 0.7571, 0.2769], ["S", "4c", 0.1517, 0.2457, 0.0261], ["S", "4c", 0.15, 0.2571, 0.523], ["S", "4c", 0.2475, 0.2413, 0.3737], ["S", "4c", 0.2484, 0.2561, 0.877]], "relaxed_in": "r²SCAN", "starting_structure": "a calculated one from the Alexandria database"}, "values": {"electron_mass_mₑ": 12, "electron_masses_by_direction_mₑ": {"along a": 5.3, "along b": 17, "along c": "over 50"}, "electron_density_of_states_mass_mₑ": 4.6, "effective_density_of_conduction_states_at_300_K_per_cm3": 2.5e+20, "distance_to_the_next_conduction_band_of_its_spin_eV": 0.04, "hole_mass_mₑ": 1.0, "hole_masses_by_direction_mₑ": {"at 9° from the normal to the bc plane": 0.93, "along b": 1.0, "at 9° from c": 1.2}, "hole_density_of_states_mass_mₑ": 1.6, "effective_density_of_valence_states_at_300_K_per_cm3": 4.9e+19, "distance_to_the_next_valence_band_of_its_spin_eV": 0.0}, "ground_state": {"method": "r²SCAN", "program": "dft", "energy_above_hull_meV_per_atom": 4, "magnetic_order": "antiferromagnetic"}, "notes_on_the_results": {"notes": ["Electrons: 5.35 mₑ along a, 16.7 along b and over 1100 along c, with a harmonic mean of 12.1. Their density-of-states mass, with all bands and valleys, is 4.62 mₑ. At the edge's own wavevector, the next band of its spin lies 0.25 eV higher. Among the states within 0.1 eV of the edge, that vertical distance falls to about 0.04 eV.", "The gap of these bands, 0.80 eV, is well under HSE06's, 1.74, but HSE06 can overstate the gaps of such compounds, so either may be the nearer.", "The remaining notes are on the crystal's structure and ground state.", "Without a U, the gap in r²SCAN of a compound with moments on an open d shell can be several times too narrow."], "on_the_method": {"known_error": "We have no test on magnets or on bands as narrow as its electrons', whose masses depend strongly on the functional, and whose real carriers often hop as small polarons."}}, "run_times": {"this_property": ["r²SCAN single point with band energies, 15 runs (80 atoms, 40 k-points, spin-polarised): from 7.3 min (bands at 26 k-points) to 22 min (bands at 108 k-points) on 16 vCPUs (AMD EPYC), summing to 3.9 h.", "BoltzTraP2, band interpolation and Boltzmann transport (80 atoms, 34 bands, 724 irreducible k-points): 24 s on 4 vCPUs (AMD EPYC).", "Together these used 62 vCPU-hours."]}}